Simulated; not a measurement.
{"formula": "Hf4CoZn3", "space_group": "P4/mmm", "property": "optical response and colour of a metal", "method": {"name": "r²SCAN", "program": "dft", "known_error": "In our tests on 21 metals, its reflectance near 633 nm missed the measured one by 4 percentage points in the median, but by 19 to 28 in copper, TiN and AuAl₂, and in an earlier test by 38 in VN."}, "notes": ["The spectrum is that of independent particles, without local fields or spin–orbit coupling. The free electrons' damping isn't calculated, but taken as 0.1 eV. The transitions between bands are smeared by 0.1 eV, and their lifetimes, which would smooth peaks and dips, are left out.", "A reflectance is a flat surface's at normal incidence, and the colour is that of its mirror reflection in daylight. They and ε are means over polarisations. The film is free-standing and has that mean ε, and the sunlight is AM1.5G. The sphere is far smaller than the wavelength, and a value for a range is a mean over photon energy.", "These are the figures of the magnetic order that is given, and can change much with that order. The plasma energy and colour can be far off if the moments are false.", "The lowest plasmon is taken as the first energy at which ε₁ rises through zero with an ε₂ under 2, or under 5 if that zero is sharp. The strongest peak of energy loss can lie far higher. Over 8 eV ε₁ often grazes zero, so the plasmon can be many eV wide, and another zero could have counted. Its energy hasn't been tested against measurement.", "The remaining notes are on the crystal's structure and ground state.", "r²SCAN puts the magnetic metals Cr, Fe and Co too low in energy beside many of their compounds, so one that has been made can seem unstable, most of all where that element is among its competing phases.", "r²SCAN can give a metal moments that are too large, or that the real one lacks, and can choose the wrong order."], "caution": "The crystal's structure or ground state is in some doubt; see the notes after the results.", "structure": {"cell": {"a": 3.236, "c": 13.168}, "sites": [["Hf", "2g", 0, 0, 0.118], ["Hf", "2g", 0, 0, 0.3728], ["Co", "1c", 0.5, 0.5, 0], ["Zn", "1d", 0.5, 0.5, 0.5], ["Zn", "2h", 0.5, 0.5, 0.2454]], "relaxed_in": "r²SCAN", "starting_structure": "a calculated one from the Alexandria database"}, "values": {"unscreened_plasma_energy_of_free_electrons_eV": 2.59, "least_unscreened_plasma_energy_over_polarisations_eV": 2.01, "polarisation_of_plasmon_and_onset": "across c", "lowest_plasmon_eV": 15.65, "interband_onset_eV": null, "reflectance_percent": {"450 nm": 50, "550 nm": 54, "633 nm": 55, "650 nm": 55}, "permittivity_at_633_nm": {"ε1": 4.8, "ε2": 26}, "interband_ε2": {"0.5 eV": 36, "0.75 eV": 30, "1 eV": 28, "1.25 eV": 26, "1.5 eV": 23, "2 eV": 26, "3 eV": 16, "5 eV": 8.6}, "colour_CIELAB": {"L*": 78, "a*": 0, "b*": 4, "C*": 4}, "sunlight_absorbed_by_an_opaque_piece_percent": 46, "daylight_through_a_10_nm_film_percent": 20, "width_of_hyperbolic_range_eV": 0.0, "absorption_of_a_small_sphere_in_water_um2_per_um3": {"400 to 700 nm": 13, "700 to 1350 nm": 4.1}, "mean_interband_ε2_from_800_to_2500_nm": 28}, "ground_state": {"method": "r²SCAN", "program": "dft", "energy_above_hull_meV_per_atom": 23, "magnetic_order": "ferromagnetic", "kind_of_order_is_decided_in_this_method": false}, "notes_on_the_results": {"notes": ["The free electrons' plasma energy is 2.59 eV (2.8 across c and 2.0 along c). The plasmon is given for light polarised across c, where the crystal conducts best. That polarisation's ε₁ first rises through zero at 0.53 eV, but with an ε₂ of 32 that is too damped to count as a plasmon. The lowest zero that is sharp, or has little loss, is the plasmon at 15.65 eV.", "For light polarised across c, the ε₂ of the transitions between bands is already over 1 at 0.3 eV, the lowest energy that is looked at, so no onset is given. A clear window, in which it stays under 1 just above the plasmon, is looked for only where the plasmon lies under 5 eV.", "The absorption of a small sphere of it in water has no strong, clear peak between 0.5 and 5 eV, but rises to 61 μm² per μm³ by 5 eV. The sphere's plasmon needs ε₁ near −3.5 and a small ε₂.", "From 3.17 eV to 3.41 eV, ε₁ is negative for one polarisation and positive for another, and that is the widest of several such stretches. But to count as hyperbolic it has to be larger in size than ε₂ in both, and no such range is 0.05 eV wide. Within that stretch it comes nearest at 3.28 eV, where ε is −0.59 + 15i across c and 0.75 + 15i along c.", "The remaining notes are on the crystal's structure and ground state.", "The magnetic order is undecided, since the lowest states are too close to rank with confidence."]}, "run_times": {"this_property": ["r²SCAN single point with independent-particle optics (8 atoms, 800 k-points, 148 bands, k·p interpolation between the k-points, spin-polarised): 2.7 min on 4 vCPUs (AMD EPYC)."]}}